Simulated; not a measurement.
{"material": "amorphous GaYO₃ on 4H-SiC", "family": "amorphous insulators on GaN and silicon carbide", "design": {"channel": "4H-SiC", "host": "Y", "guest": "Ga", "share": 0.5, "nitrogen": 0}, "what": "one cell of amorphous GaYO₃", "formula": "Ga22Y22O66", "method": "Quenched from the melt with the learned potential PET-MAD, which also gave the vibrations, and relaxed with its cell in r²SCAN (our DFT code). The gap with vibrations is from one snapshot, so its difference from the gap at rest is noisy. A gap is at Γ. It passes over one filled level for every 20 anions, and up to as many empty ones that are spread over fewer than ten atoms. The optical permittivity is from r²SCAN in VASP.", "check_against_measurements": {"summary": "Barriers for holes were compared with 18 photoemission values from three groups, mostly of simple oxides on GaN. A change of insulator within one group's values was 0.63 eV off, against 1.03 eV for predicting no change, but among the metal oxides alone it was hardly better than predicting no change. Barriers for electrons failed the same check (1.6 eV off, no better than no change), and oxynitrides, the interface's own dipole and the other properties are unchecked.", "properties": {"barrier for holes": {"bar": "missed, with an error in a change of 0.63 eV, where 0.5 was allowed and predicting no change gives 1.03", "least_change_taken_as_resolved": "0.65 eV"}}, "failed": {"barrier for electrons": "an error in a change of 1.63 eV, against a bar of 0.50 and 1.60 for predicting no change"}}, "known_limit": "Against 12 measured cases on GaN and SiC, ten of this method's conduction edges were within about 0.8 eV, as often high as low. MgO's was about 3 eV too low, and that of an oxide of Al and Ti 1.5 eV too high. So a change in the barrier for electrons between insulators was no better than predicting none.", "caveats": ["By our own rule, a cell is partly crystallised if its cations' strongest Bragg peak is over half a perfect crystal's. Glassy ones have 0.15 to 0.4 of it, and some lie between.", "The hybrid's gaps of these glasses can miss those of real films by about 2 eV either way. Silica's is 9.9 eV against a measured 8.9 (Afanas'ev and Stesmans, 2000), and MgO's barriers on GaN are 2.3 eV for holes and 0.1 for electrons, against a measured 1.2 and 2.8 (Supardan and colleagues, 2019)."], "quench_ps": 13.8, "partly_crystallised": false, "density_g_cm3": 4.935, "optical_permittivity_zz": 3.563, "gap_ev": {"r2scan": 3.488, "hse06": 4.537, "dielectric_dependent_pbe0": 5.562, "dielectric_dependent_pbe0_with_vibrations": 5.315}, "cations": {"Ga": {"anions_around": 4.318, "median_bond_angstrom": 1.867}, "Y": {"anions_around": 6.273, "median_bond_angstrom": 2.287}}, "largest_force_left_ev_angstrom": 0.033, "structure_from_learned_potential": {"lattice_angstrom": [[11.557, 0.0, 0.0], [0.0, 11.557, 0.0], [0.0, 0.0, 11.557]], "sites_fractional": [["Ga", 0.9071, 0.0612, 0.3079], ["O", 0.0431, 0.31, 0.4491], ["O", 0.5234, 0.1534, 0.9128], ["Ga", 0.6221, 0.0299, 0.9591], ["O", 0.6517, 0.2514, 0.2083], ["O", 0.1569, 0.021, 0.5793], ["O", 0.239, 0.8586, 0.1633], ["Y", 0.6473, 0.8425, 0.1574], ["O", 0.016, 0.3975, 0.7124], ["O", 0.7359, 0.4029, 0.9198], ["O", 0.0413, 0.7522, 0.6458], ["O", 0.9258, 0.1747, 0.1927], ["O", 0.5511, 0.0259, 0.127], ["O", 0.1988, 0.9554, 0.8088], ["Y", 0.7273, 0.9238, 0.444], ["Ga", 0.4822, 0.7212, 0.9689], ["Y", 0.9056, 0.5018, 0.8431], ["O", 0.3566, 0.2211, 0.7625], ["Ga", 0.4238, 0.5819, 0.7272], ["Y", 0.6525, 0.5116, 0.6007], ["O", 0.8469, 0.1617, 0.6772], ["Ga", 0.382, 0.2219, 0.5935], ["Ga", 0.1801, 0.0954, 0.8812], ["O", 0.7685, 0.6848, 0.1942], ["Y", 0.3514, 0.0194, 0.1329], ["O", 0.5589, 0.8756, 0.9336], ["O", 0.2938, 0.8123, 0.5802], ["O", 0.5414, 0.4749, 0.7574], ["O", 0.4676, 0.7827, 0.1239], ["Y", 0.4042, 0.4739, 0.1365], ["Y", 0.3207, 0.4938, 0.4486], ["O", 0.6504, 0.0253, 0.7851], ["O", 0.4222, 0.9813, 0.7163], ["O", 0.7845, 0.4429, 0.1818], ["Ga", 0.103, 0.3808, 0.0094], ["Ga", 0.5874, 0.4569, 0.9076], ["O", 0.4223, 0.4049, 0.3155], ["Y", 0.9891, 0.4717, 0.5279], ["O", 0.3543, 0.099, 0.4943], ["O", 0.5498, 0.9015, 0.5346], ["O", 0.2389, 0.337, 0.9397], ["Y", 0.705, 0.1928, 0.5413], ["Ga", 0.3581, 0.7777, 0.2391], ["O", 0.8636, 0.5921, 0.0191], ["O", 0.6472, 0.7041, 0.6221], ["Ga", 0.8017, 0.0141, 0.7369], ["Ga", 0.9949, 0.7968, 0.3181], ["Y", 0.9114, 0.0019, 0.0596], ["Y", 0.0538, 0.8381, 0.8171], ["O", 0.5376, 0.1951, 0.6273], ["Ga", 0.8617, 0.7457, 0.9768], ["O", 0.8636, 0.7799, 0.4205], ["O", 0.3568, 0.6083, 0.0116], ["Y", 0.9473, 0.1932, 0.8441], ["Ga", 0.2732, 0.9494, 0.6662], ["Ga", 0.1589, 0.732, 0.5397], ["O", 0.5992, 0.0884, 0.3981], ["Ga", 0.1253, 0.7791, 0.0833], ["O", 0.774, 0.8662, 0.0215], ["O", 0.0501, 0.6968, 0.2002], ["O", 0.3673, 0.6565, 0.3362], ["O", 0.9968, 0.8367, 0.0073], ["O", 0.472, 0.3738, 0.9875], ["O", 0.2924, 0.3463, 0.569], ["O", 0.0994, 0.4017, 0.1678], ["O", 0.9247, 0.9897, 0.8294], ["O", 0.5713, 0.5246, 0.17], ["O", 0.8876, 0.7125, 0.8215], ["O", 0.2772, 0.5404, 0.7691], ["O", 0.7561, 0.9956, 0.2464], ["O", 0.9523, 0.3391, 0.9675], ["O", 0.7776, 0.9035, 0.6295], ["Y", 0.8499, 0.7275, 0.6331], ["O", 0.0544, 0.1061, 0.98], ["Y", 0.5097, 0.7241, 0.4633], ["Y", 0.953, 0.5346, 0.1936], ["Y", 0.0203, 0.15, 0.5587], ["O", 0.4509, 0.7157, 0.8072], ["O", 0.8363, 0.537, 0.6483], ["Y", 0.0978, 0.2348, 0.2714], ["Y", 0.2102, 0.9868, 0.3967], ["O", 0.0535, 0.0878, 0.3829], ["O", 0.9002, 0.5573, 0.3744], ["O", 0.9708, 0.9295, 0.2347], ["O", 0.1117, 0.1859, 0.759], ["O", 0.6357, 0.7969, 0.3421], ["O", 0.2469, 0.1185, 0.2476], ["O", 0.3044, 0.1161, 0.9802], ["Ga", 0.3859, 0.2488, 0.9278], ["Ga", 0.7099, 0.5662, 0.0958], ["O", 0.8417, 0.0863, 0.4543], ["O", 0.4456, 0.5708, 0.5676], ["Y", 0.2008, 0.3621, 0.7442], ["O", 0.0918, 0.5225, 0.9326], ["Ga", 0.4994, 0.1127, 0.7614], ["O", 0.6443, 0.5797, 0.4164], ["Ga", 0.636, 0.1023, 0.2393], ["Ga", 0.4704, 0.0053, 0.4466], ["Y", 0.7868, 0.2855, 0.0753], ["Ga", 0.7672, 0.6602, 0.3526], ["O", 0.1233, 0.815, 0.4067], ["O", 0.7644, 0.1128, 0.989], ["O", 0.6916, 0.3605, 0.4882], ["O", 0.1524, 0.5733, 0.5055], ["Ga", 0.2328, 0.5994, 0.911], ["O", 0.3945, 0.9194, 0.3277], ["O", 0.1797, 0.745, 0.9357], ["Y", 0.5668, 0.8506, 0.7315], ["Y", 0.6208, 0.41, 0.3126], ["O", 0.6134, 0.6132, 0.9662]]}, "structure_after_r2scan": {"lattice_angstrom": [[11.377, 0.01, -0.036], [0.01, 11.778, 0.028], [-0.036, 0.028, 11.415]], "sites_fractional": [["Ga", 0.9085, 0.061, 0.3074], ["O", 0.0402, 0.3083, 0.4541], ["O", 0.5267, 0.153, 0.9099], ["Ga", 0.6225, 0.0288, 0.9596], ["O", 0.6573, 0.2507, 0.2177], ["O", 0.1528, 0.0082, 0.5789], ["O", 0.2384, 0.8581, 0.161], ["Y", 0.6459, 0.8456, 0.1581], ["O", 0.0124, 0.3916, 0.7224], ["O", 0.7395, 0.4028, 0.9144], ["O", 0.0441, 0.7512, 0.6474], ["O", 0.9266, 0.1756, 0.1932], ["O", 0.5496, 0.027, 0.1269], ["O", 0.2012, 0.9549, 0.8134], ["Y", 0.7279, 0.9234, 0.4465], ["Ga", 0.4799, 0.7182, 0.9704], ["Y", 0.9039, 0.5042, 0.8469], ["O", 0.3569, 0.2212, 0.7591], ["Ga", 0.42, 0.5845, 0.7266], ["Y", 0.6519, 0.5141, 0.6], ["O", 0.8448, 0.162, 0.6767], ["Ga", 0.3802, 0.2203, 0.5887], ["Ga", 0.1802, 0.0957, 0.8772], ["O", 0.7625, 0.6864, 0.1926], ["Y", 0.3488, 0.0169, 0.129], ["O", 0.5554, 0.876, 0.9364], ["O", 0.2994, 0.8052, 0.5853], ["O", 0.5381, 0.4775, 0.7561], ["O", 0.4681, 0.7777, 0.1253], ["Y", 0.3972, 0.4643, 0.1302], ["Y", 0.3185, 0.4962, 0.4456], ["O", 0.6509, 0.0217, 0.7851], ["O", 0.4224, 0.9815, 0.7155], ["O", 0.7847, 0.4443, 0.1797], ["Ga", 0.1069, 0.3824, 0.013], ["Ga", 0.5891, 0.4578, 0.9059], ["O", 0.4198, 0.4059, 0.3133], ["Y", 0.9845, 0.4688, 0.5287], ["O", 0.3494, 0.0979, 0.4919], ["O", 0.5499, 0.9023, 0.5368], ["O", 0.2424, 0.3403, 0.9391], ["Y", 0.7062, 0.1957, 0.5352], ["Ga", 0.3567, 0.7777, 0.2409], ["O", 0.8625, 0.5963, 0.0202], ["O", 0.6471, 0.7051, 0.6225], ["Ga", 0.8043, 0.0156, 0.7366], ["Ga", 0.9957, 0.7967, 0.3166], ["Y", 0.9146, 0.0057, 0.0557], ["Y", 0.0522, 0.8419, 0.815], ["O", 0.5384, 0.1916, 0.6224], ["Ga", 0.8601, 0.7485, 0.979], ["O", 0.8646, 0.7787, 0.4196], ["O", 0.3556, 0.605, 0.0122], ["Y", 0.9485, 0.2049, 0.8413], ["Ga", 0.2733, 0.9426, 0.6673], ["Ga", 0.1617, 0.7277, 0.5408], ["O", 0.5987, 0.0858, 0.3985], ["Ga", 0.1252, 0.7774, 0.081], ["O", 0.774, 0.8704, 0.0211], ["O", 0.0484, 0.6967, 0.1986], ["O", 0.362, 0.6606, 0.3417], ["O", 0.9968, 0.8402, 0.0071], ["O", 0.4772, 0.3692, 0.9852], ["O", 0.294, 0.3465, 0.5646], ["O", 0.1095, 0.4037, 0.1739], ["O", 0.9287, 0.9965, 0.832], ["O", 0.5665, 0.5185, 0.1636], ["O", 0.8863, 0.7163, 0.8224], ["O", 0.2724, 0.5388, 0.7682], ["O", 0.7577, 0.9957, 0.2468], ["O", 0.954, 0.3411, 0.9751], ["O", 0.7846, 0.9023, 0.6321], ["Y", 0.8507, 0.7268, 0.6329], ["O", 0.0556, 0.1154, 0.9787], ["Y", 0.5056, 0.7275, 0.4674], ["Y", 0.9565, 0.534, 0.1915], ["Y", 0.0216, 0.1457, 0.5609], ["O", 0.4479, 0.7157, 0.8072], ["O", 0.8386, 0.5391, 0.6505], ["Y", 0.1005, 0.2356, 0.2733], ["Y", 0.2063, 0.983, 0.3926], ["O", 0.056, 0.0922, 0.3839], ["O", 0.8989, 0.5573, 0.3733], ["O", 0.9788, 0.9324, 0.2372], ["O", 0.1139, 0.1847, 0.7521], ["O", 0.6353, 0.7971, 0.3448], ["O", 0.2459, 0.1151, 0.2436], ["O", 0.3056, 0.1192, 0.9782], ["Ga", 0.3895, 0.2472, 0.9249], ["Ga", 0.7074, 0.568, 0.0963], ["O", 0.8433, 0.0838, 0.4556], ["O", 0.4436, 0.5719, 0.5664], ["Y", 0.2034, 0.361, 0.7406], ["O", 0.0893, 0.5251, 0.9441], ["Ga", 0.5016, 0.1104, 0.7581], ["O", 0.6412, 0.5803, 0.4151], ["Ga", 0.6372, 0.1027, 0.2393], ["Ga", 0.4685, 0.005, 0.448], ["Y", 0.7874, 0.2855, 0.0775], ["Ga", 0.7647, 0.6624, 0.3527], ["O", 0.1275, 0.8105, 0.4061], ["O", 0.7632, 0.1147, 0.9926], ["O", 0.6943, 0.3639, 0.4899], ["O", 0.1494, 0.5709, 0.5094], ["Ga", 0.2289, 0.5995, 0.9101], ["O", 0.3934, 0.918, 0.3279], ["O", 0.1783, 0.7435, 0.9318], ["Y", 0.5664, 0.8501, 0.7347], ["Y", 0.6214, 0.4128, 0.3116], ["O", 0.6138, 0.6125, 0.9622]]}, "run_times": ["r²SCAN and HSE06 on the channel's crystal in our DFT code (8 atoms): 8 s on 16 vCPUs (Intel Xeon).", "melt, quench and vibrations of the glass with PET-MAD, 6 runs (110 atoms): 2,255 to 2,352 s each on 4 vCPUs (AMD EPYC).", "r²SCAN relaxation of the glass in our DFT code, 6 runs (110 atoms): 158 to 882 s each on 16 vCPUs (AMD EPYC, Intel Xeon).", "levels of the glass in our DFT code, once with HSE06 and twice with dielectric-dependent PBE0, 6 runs (110 atoms): 280 to 1,529 s each on 16 vCPUs (AMD EPYC, Intel Xeon).", "melt and quench of the insulator on the channel with PET-MAD, 10 runs (280 atoms): 622 to 1,478 s each on 16 vCPUs (AMD EPYC, Intel Xeon).", "r²SCAN relaxation of the stack in our DFT code, 10 runs (376 atoms): 293 to 908 s each on 16 vCPUs (AMD EPYC, Intel Xeon)."]}